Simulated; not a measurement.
{"formula": "Ba2PaAmO6", "space_group": "R-3m", "property": "magnetic ground state among collinear orders", "method": {"name": "r²SCAN", "program": "dft", "known_error": "On compounds of Ce, Yb and the actinides in our tests, it told rightly whether a magnet has a net moment or is an antiferromagnet in 29 of 41, and gave moments to 30 of 43 that have no magnetic order."}, "notes": ["The moments are spins alone, and a site's is that within a sphere whose radius is about 0.4 of its atom's shortest bond.", "The values with spin–orbit coupling rest on a further run, with no atom moved and the spins started along c. All the others leave it out.", "Nearly all the compounds of Am from which the hull is built are copies of like elements' compounds, so a missing competing phase is likelier than usual.", "Few compounds of Pa have been made, so a missing competing phase is likelier than usual.", "A partly filled 5f shell has several states in r²SCAN, and a calculation can end in one that is up to 0.1 eV per atom above the lowest, with another gap and another ranking of the magnetic orders. An order of the 5f electrons can distort a crystal far more here than it really does: in our tests it strained a cubic one by 3.5%. In our tests against measurement, r²SCAN bound trivalent americium too weakly, by about 0.8 eV for each Am atom, and tetravalent by 0.4. So it can make americium divalent where it really isn't.", "The moments on americium are the spins alone, without the orbital moment. In trivalent americium, the usual kind, the orbital moment cancels the spin, so americium may really have no moment.", "r²SCAN puts the filled 5f levels of americium too high and the empty ones too low, so the real gap may be much wider than r²SCAN's, as it was by 1.5 to 2 eV in our tests of three dioxides.", "The ground state's two gaps alone don't show whether spin–orbit coupling has inverted the bands.", "With spin–orbit coupling a gap in r²SCAN is usually too narrow, unless the bands are inverted, so it needn't be nearer the real one than the gap without."], "caution": "Some of these results are doubtful; see the notes after them.", "structure": {"cell": {"a": 6.344, "c": 15.379}, "sites": [["Ba", "6c", 0, 0, 0.2401], ["Pa", "3a", 0, 0, 0], ["Am", "3b", 0, 0, 0.5], ["O", "18h", 0.1572, 0.8428, 0.0853]], "relaxed_in": "r²SCAN", "starting_structure": "a guess, made by putting other elements into another crystal's structure, with its cell estimated from like compounds, by learned potentials and a fit to DFT's volumes"}, "values": {"magnetic_order": "antiferromagnetic", "kind_of_order_is_decided_in_this_method": true, "net_moment_μB_per_formula_unit": 0.0, "site_moments_μB": {"Am": [5.32, -5.32]}, "with_spin_orbit": {"sizes_of_spin_moments_μB": {"Am": 5.12}}, "without_it_on_the_same_k_points": {"sizes_of_spin_moments_μB": {"Am": 5.32}}, "list_of_orders_from_another_structure_or_filling": [{"order": "the ground state's order (spins opposed in half of the Am–Am pairs at 6.31 Å)", "energy_meV_per_magnetic_atom": -209}, {"order": "spins opposed in 7/12 of the Am–Am pairs at 6.31 Å", "energy_meV_per_magnetic_atom": -208}, {"order": "spins opposed in 2/3 of the Am–Am pairs at 6.31 Å", "energy_meV_per_magnetic_atom": -170}, {"order": "parallel spins", "energy_meV_per_magnetic_atom": 0}]}, "ground_state": {"method": "r²SCAN", "program": "dft", "energy_above_hull_meV_per_atom": 29}, "notes_on_the_results": {"notes": ["By their coarse meshes of k-points, the list's energies can be several meV off.", "The crystal's relaxation began in space group Fm-3m with 10 atoms in the primitive cell, and didn't keep that symmetry.", "Spins are opposed in all of the Am–Am pairs at 6.30 Å and in none at 6.34 Å. The spins form alternating (001) layers, 5.1 Å apart. In the usual cubic axes of the undistorted crystal, they are (111) layers. With its spins parallel, the net moment is 6.00 μB per formula unit, which counts the spin outside the spheres too.", "This is the lowest state found from eight collinear starts. The list's distances and energies, per Am, are from rougher runs with fewer k-points, on the structure to which parallel spins first relaxed. With the two compared states relaxed and with the full k-points, this state lies 1.1 meV per Am below parallel spins. In the list, the state at 0 is a metal.", "Parallel spins gain 249 meV per Am on leaving the crystal's symmetry, under which the electrons share a degenerate level's orbitals equally. That comes from filling some of those orbitals rather than others, together with the distortion, and mostly from the filling if the atoms hardly move. The comparison of the orders allows for it.", "Spin–orbit coupling, which the search of orders leaves out, splits an f shell's levels by itself, so the real crystal may gain nothing by distorting.", "The list is from before parallel spins gained 249 meV per Am, so its differences hold much of that gain, and aren't couplings of the spins."]}}